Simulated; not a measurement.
{"formula": "CaNiIrGe2", "space_group": "I-4m2", "property": "magnetic ground state among collinear orders", "method": {"name": "r²SCAN", "program": "dft", "known_error": "On metals of V to Ni other than oxides and halides in our tests, it told rightly whether a magnet has a net moment or is an antiferromagnet in 82 of 96, made strong magnets' net moments 14% too large on average, and gave moments to 13 of 22 that have no magnetic order. Its competing phases and elements may have used any of our builds. Put on one zero, their energies agreed within 0.13 meV per atom in nine of ten, but about one magnetic run in fifty ended in another state."}, "notes": ["The moments are spins alone, and a site's is that within a sphere whose radius is about 0.4 of its atom's shortest bond.", "The values with spin–orbit coupling rest on a further run, with no atom moved and the spins started along c. All the others leave it out.", "The polarisation is averaged over about 0.1 eV.", "Moments that are too large can reverse the polarisation's sign, as they do in iron.", "In our tests r²SCAN made most magnetic metals' net moments too large, a few by over half. A weak moment can be several times too large, and even a large one may not be real."], "caution": "Some of these results are doubtful; see the notes after them.", "values": {"magnetic_order": "ferromagnetic", "kind_of_order_is_decided_in_this_method": true, "net_moment_μB_per_formula_unit": 0.49, "magnetisation_T": 0.066, "site_moments_μB": {"Ni": 0.36, "Ir": 0.12}, "spin_polarisation_at_fermi_level_percent": 20, "with_spin_orbit": {"sizes_of_spin_moments_μB": {"Ni": 0.29}, "net_spin_moment_μB_per_formula_unit": 0.35}, "without_it_on_the_same_k_points": {"sizes_of_spin_moments_μB": {"Ni": 0.32}, "net_spin_moment_μB_per_formula_unit": 0.39}, "list_of_orders": [{"order": "spins opposed in all of the Ni–Ni pairs at 4.06 Å and half at 5.96 Å", "energy_meV_per_magnetic_atom": -2.0}, {"order": "parallel spins", "energy_meV_per_magnetic_atom": 0}, {"order": "spins opposed in none of the Ni–Ni pairs at 4.06 Å and all at 5.96 Å", "energy_meV_per_magnetic_atom": 3.4}, {"order": "no moments", "energy_meV_per_magnetic_atom": 9.7}]}, "structure": {"cell": {"a": 4.061, "c": 10.439}, "sites": [["Ca", "2a", 0, 0, 0], ["Ni", "2c", 0, 0.5, 0.25], ["Ir", "2d", 0, 0.5, 0.75], ["Ge", "4e", 0, 0, 0.3752]], "relaxed_in": "r²SCAN", "starting_structure": "a calculated one from the Open Quantum Materials Database"}, "ground_state": {"method": "r²SCAN", "program": "dft", "energy_above_hull_meV_per_atom": 28}, "notes_on_the_results": {"notes": ["By their coarse meshes of k-points, the list's energies can be several meV off.", "DFT often gives a metal weak moments that the real one lacks, so this one's may not be real.", "This is the lowest state found from six collinear starts. The list's distances and energies, per Ni, are from rougher runs with fewer k-points, on the structure relaxed from parallel spins. With the full k-points, and relaxed only where that promised a gain, the best other state lies 4.0 meV per Ni higher. The list leaves out further states, from +17.8 up."]}}